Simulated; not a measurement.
{"formula": "Ce2NpO6", "space_group": "P-3m1", "property": "Bader charges", "method": {"name": "r²SCAN+U (U = 1 eV on Ce and 1 eV on Np), with Bader's analysis of the density", "program": "our DFT code", "known_error": "In our tests on over 100 crystals, our DFT code's and VASP's mean charges of an element differed by 0.01 e in the median, and by about 0.3 e at most, in perchlorates, where our DFT code's match a calculation with all the electrons."}, "notes": ["A Bader charge is not an oxidation state: in a salt it's usually smaller, and in an alloy it also counts how the atoms share the space.", "Our own script averages the atoms' charges, and gives any maximum of the density on a bond between two like atoms of a non-metal or metalloid to those atoms.", "The values leave out spin–orbit coupling.", "The remaining notes are on the crystal's structure and ground state.", "The ground state's moments on neptunium are the spins alone, without the orbital moments that spin–orbit coupling brings. The real moments on neptunium, and their order, may be quite different, or they may vanish.", "In our tests on UO₂, CeO₂ and CeF₃, the gap in r²SCAN+U was about 1 to 3 eV too narrow (against the measured gaps in Chen and Kaltsoyannis, J. Phys. Chem. C 126, 11426, 2022; Lukens et al., Chemical Science, 2023; and Itoh et al., Journal of Luminescence, 2009).", "With spin–orbit coupling a gap in r²SCAN+U is usually too narrow, so it needn't be nearer the real one than the gap without.", "r²SCAN+U can choose the wrong magnetic order, or give one to a crystal that really has none."], "caution": "The crystal's structure or ground state is in some doubt; see the notes after the results.", "structure": {"cell": {"a": 3.847, "c": 9.411}, "sites": [["Ce", "2d", "1/3", "2/3", 0.3332], ["Np", "1a", 0, 0, 0], ["O", "2c", 0, 0, 0.2486], ["O", "2d", "1/3", "2/3", 0.0821], ["O", "2d", "1/3", "2/3", 0.5836]], "relaxed_in": "r²SCAN+U (U = 1 eV on Ce and 1 eV on Np)", "starting_structure": "a guess, made by putting other elements into another crystal's structure, and relaxing or resizing it with learned potentials"}, "values": {"mean_charges_e": {"Ce": 2.42, "Np": 2.58, "O": -1.24}, "mean_basin_volumes_Å3": {"Ce": 14.9, "Np": 15.6, "O": 12.5}}, "ground_state": {"method": "r²SCAN+U", "program": "our DFT code", "energy_above_hull_meV_per_atom": 0, "magnetic_order": "ferromagnetic", "kind_of_order_is_decided_in_this_method": false}, "notes_on_the_results": {"notes": ["The remaining notes are on the crystal's structure and ground state.", "The magnetic order is undecided, since the lowest states are too close to rank with confidence."]}, "run_times": {"this_property": ["Our DFT code, r²SCAN+U single point with Bader charges (9 atoms, 400 k-points, spin-polarised): 3.4 min on 4 vCPUs (Intel Xeon)."]}}